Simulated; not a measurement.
{"formula": "Ag9AlS6", "space_group": "P1", "property": "orbital make-up of the electronic states", "method": {"name": "r²SCAN, with Löwdin's projections of the states", "program": "our DFT code", "known_error": "In our tests on 61 crystals, our DFT code and VASP agreed within 0.05 eV on a centre and 1 point on a share nine times in ten, but another choice of orbitals often changes a share by 10 to 60% of itself, and typically moves a centre by 0.1 eV, or by 0.3 for an early metal's d and 0.7 for a metal's p."}, "notes": ["Our DFT code projects the states on free atoms' orbitals, made orthogonal by Löwdin's method, and our own script averages over energy, so counts and shares are approximate.", "A shell's centre is the mean energy of the middle 80% of its filled states, over all its element's atoms, and its marks are the means around their 10% and 90% points. Its count includes its share of the bonds, so a formally empty shell has one too.", "Energies are from the valence-band top, and states are counted down to −12 eV, or −17 for Al 3p and S 3p. A shell may have gaps between its marks, so its centre is a mean and needn't be a level. Weight in a distant band can pull a mark far out, and the centre too.", "The shares of the highest filled and the lowest empty state are means over any states that are degenerate with them. Those within 0.3 eV can differ, since a flatter band nearby can outweigh that state.", "The remaining notes are on the crystal's structure and ground state.", "r²SCAN puts Cu's and Ag's filled d levels too high, so such a compound's gap is typically 0.6 to 1.1 eV too narrow, and can close."], "caution": "Some of these results are doubtful; see the notes after them.", "values": {"filled_shells": {"Ag 4d": {"electrons_per_atom": 9.8, "centre_eV": -3.58, "lower_mark_eV": -5.0, "upper_mark_eV": -2.0}, "Al 3p": {"electrons_per_atom": 1.7, "centre_eV": null, "lower_mark_eV": null, "upper_mark_eV": -1.6}, "S 3p": {"electrons_per_atom": 4.9, "centre_eV": -3.03, "lower_mark_eV": -5.5, "upper_mark_eV": -0.5}}, "shares_within_0.3_eV_of_the_valence_band_top_percent": {"S 3p": 62, "Ag 4d": 33, "the rest": 5}, "shares_within_0.3_eV_of_the_conduction_band_bottom_percent": {"S 3p": 22, "Ag 4d": 14, "the rest": 64}, "shares_of_the_highest_filled_state_percent": {"S 3p": 65, "Ag 4d": 29, "the rest": 5}, "shares_of_the_lowest_empty_state_percent": {"Ag 4d": 14, "S 3p": 13, "the rest": 73}}, "structure": {"cell": {"a": 7.706, "b": 7.653, "c": 7.661, "alpha": 59.17, "beta": 59.29, "gamma": 59.47}, "sites": [["Ag", "1a", 0, 0, 0], ["Ag", "1a", 0.0409, 0.5417, 0.2891], ["Ag", "1a", 0.0156, 0.9469, 0.4994], ["Ag", "1a", -0.0397, 0.4622, 0.7285], ["Ag", "1a", 0.2572, 0.1721, 0.0219], ["Ag", "1a", 0.4985, 0.5232, 0.9798], ["Ag", "1a", 0.3839, 0.5429, 0.5473], ["Ag", "1a", 0.6576, 0.8262, 0.9453], ["Ag", "1a", 0.8025, 0.3699, 0.2205], ["Al", "1a", 0.4961, 0.0123, 0.4496], ["S", "1a", 0.1361, 0.144, 0.5786], ["S", "1a", 0.2686, 0.7735, 0.1964], ["S", "1a", 0.601, 0.1223, 0.0885], ["S", "1a", 0.6101, 0.1422, 0.5645], ["S", "1a", 0.6387, 0.6508, 0.5661], ["S", "1a", 1.0465, 0.5757, 0.9243]], "relaxed_in": "r²SCAN", "starting_structure": "a calculated one from the Materials Project"}, "ground_state": {"method": "r²SCAN", "program": "our DFT code", "energy_above_hull_meV_per_atom": 1, "magnetic_order": "none"}, "notes_on_the_results": {"notes": ["Part of Al 3p lies far down, among the s bands, which pull its lower mark down to −12.8 eV, and can pull its centre too, which comes out at −6.85 eV, so neither is given as a value.", "The rest of the states lies in shells that aren't named, such as most elements' outer s, or in no orbital, as between the atoms. At the conduction-band bottom it is so large that the named shells are a poor description. Most metals' empty p shells aren't projected on, so their neighbours' counts and shares take in part of that weight.", "The remaining notes are on the crystal's structure and ground state.", "The crystal's relaxation moved far from the starting structure."]}, "run_times": {"this_property": ["Our DFT code, r²SCAN single point with density of states (16 atoms, 150 k-points, 810-point k-mesh for the density of states): 2.7 min on 16 vCPUs (AMD EPYC)."]}}